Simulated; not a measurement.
{"material": "amorphous Lu₀.₇Ga₀.₃O₁.₀₉N₀.₂₇ on Si", "family": "amorphous insulators on silicon, germanium and other cubic channels", "design": {"channel": "Si", "host": "Lu", "guest": "Ga", "share": 0.3, "nitrogen": 0.2}, "what": "one periodic stack of amorphous Lu₀.₇Ga₀.₃O₁.₀₉N₀.₂₇ and Si(001), with two interfaces", "formula": "Ga15Lu35N16O67Si88", "method": "A stack is periodic, with two abrupt interfaces on Si(001), and has no native oxide, interlayer, hydrogen or fixed charge. The insulator has just enough extra anions to take the electrons of the faces' cut bonds. The insulator was melted and quenched between the faces by the learned potential PET-MAD, with every mass set to 25 u, under restraints that keep the channel whole, its back bonds free of anions, the anions apart and the film unpolarised. Then r²SCAN relaxed it for up to about eight steps at one k-point, with the channel's inner planes held, and lined up the two sides by the potentials at their atoms. The insulator's edges are medians over 6 cells of the glass alone, which PET-MAD quenched and r²SCAN relaxed. They are from PBE0 with 1/ε∞ of exact exchange, in one snapshot of PET-MAD's zero-point and 300 K vibrations. The channel's edges are HSE06's at r²SCAN's lattice, with the valence edge raised as spin–orbit coupling raises r²SCAN's. The code is our DFT code, but for the channel's lattice and spin–orbit shift and the glass's ε∞, which are VASP's.", "check_against_measurements": {"summary": "This method failed its check, against internal photoemission from one group on 12 channels and photoemission from seven groups on silicon. Between channels, a change in the insulator's conduction edge over the channel's valence edge was 0.68 eV off (root mean square), where 0.5 was allowed and predicting no change gives 0.70. A change of insulator was 0.69 eV off for electrons, against 0.64, and 0.87 for holes, against 0.92. Without silica, both were about twice as far off as predicting no change. Against internal photoemission, the conduction edges of insulators other than silica lay 0.5 eV too low on silicon, on average, and 0.5 eV too high on germanium. Barriers for holes were 0.7 eV too high on average, and Al₂O₃'s and HfO₂'s on silicon 0.9 to 2.3 eV too high. Nine of the alloy channels weren't compared, SiGe among them. The channel's gap, which the barrier for electrons subtracts, is unchecked, as are the density, the permittivity and the bonds.", "properties": {}}, "caveats": ["The potential feels no long-range field, and it sets where the ions near the interface end up, and so the interface's dipole. Melting eight pairs again in r²SCAN moved their mean barriers by up to 0.7 eV, and the standard errors leave that out.", "A stack has a gap if r²SCAN gives it over 0.3 eV at its one k-point. The others are averaged in, and the mean is unsound if they are the majority.", "By our own rule, a cell is partly crystallised if its cations' strongest Bragg peak is over half a perfect crystal's. Glassy ones have 0.15 to 0.4 of it, and some lie between.", "The hybrid's gaps of these glasses can miss those of real films by about 2 eV either way. Silica's is 9.9 eV against a measured 8.9 (Afanas'ev and Stesmans, 2000)."], "against_photoemission": "This very pair wasn't compared. In the check's Lu₂O₃ on Si, the insulator's conduction edge over the channel's valence edge is 0.32 eV below one group's measured value, and the barrier for holes is 0.57 eV above what follows from that group's gap of the insulator. Nitrogen moves the valence edge, and this design may miss by another amount.", "this_stack": {"electron_barrier_ev": 1.061, "hole_barrier_ev": 2.016, "r2scan_gap_at_one_k_point_ev": 0.348}, "mean_of_all_stacks": {"electron_barrier_ev": 1.0, "hole_barrier_ev": 2.075, "percent_with_a_gap": 60.0}, "partly_crystallised": false, "strongest_bragg_peak_of_the_cations": 0.239, "mean_atom_of_the_channel_faces": {"bonds_to_insulator_anions": 2.0, "bonds_to_insulator_cations": 0.062, "bonds_along_the_face": 0.0, "share_with_under_four_bonds": 0.0}, "largest_force_left_ev_angstrom": 0.06, "quench_ps": 14.1, "structure_from_learned_potential": {"lattice_angstrom": [[10.88, 0.0, 0.0], [0.0, 10.88, 0.0], [0.0, 0.0, 30.423]], "sites_fractional": [["Si", 0.0345, 0.0165, 0.4481], ["Si", 0.2478, 0.2193, 0.4449], ["Si", 0.0157, 0.5077, 0.4467], ["Si", 0.212, 0.7217, 0.4537], ["Si", 0.5172, 0.0152, 0.4433], ["Si", 0.7355, 0.2161, 0.4567], ["Si", 0.5048, 0.5366, 0.452], ["Si", 0.7378, 0.7163, 0.4467], ["Si", 0.136, 0.3725, 0.4036], ["Si", 0.3794, 0.1177, 0.3969], ["Si", 0.1242, 0.8667, 0.4034], ["Si", 0.367, 0.6325, 0.4039], ["Si", 0.6224, 0.3734, 0.4124], ["Si", 0.8788, 0.1231, 0.4066], ["Si", 0.6323, 0.8691, 0.4037], ["Si", 0.876, 0.6138, 0.4001], ["Si", 0.0008, 0.2515, 0.3599], ["Si", 0.2474, 0.9924, 0.3569], ["Si", 0.9961, 0.7483, 0.3578], ["Si", 0.2527, 0.5005, 0.358], ["Si", 0.5041, 0.2554, 0.3592], ["Si", 0.754, 0.9997, 0.3593], ["Si", 0.4986, 0.7524, 0.3587], ["Si", 0.7438, 0.4906, 0.3595], ["Si", 0.125, 0.125, 0.3129], ["Si", 0.375, 0.375, 0.3129], ["Si", 0.125, 0.625, 0.3129], ["Si", 0.375, 0.875, 0.3129], ["Si", 0.625, 0.125, 0.3129], ["Si", 0.875, 0.375, 0.3129], ["Si", 0.625, 0.625, 0.3129], ["Si", 0.875, 0.875, 0.3129], ["Si", 0.0, 0.0, 0.2682], ["Si", 0.25, 0.25, 0.2682], ["Si", 0.0, 0.5, 0.2682], ["Si", 0.25, 0.75, 0.2682], ["Si", 0.5, 0.0, 0.2682], ["Si", 0.75, 0.25, 0.2682], ["Si", 0.5, 0.5, 0.2682], ["Si", 0.75, 0.75, 0.2682], ["Si", 0.125, 0.375, 0.2235], ["Si", 0.375, 0.125, 0.2235], ["Si", 0.125, 0.875, 0.2235], ["Si", 0.375, 0.625, 0.2235], ["Si", 0.625, 0.375, 0.2235], ["Si", 0.875, 0.125, 0.2235], ["Si", 0.625, 0.875, 0.2235], ["Si", 0.875, 0.625, 0.2235], ["Si", 0.0, 0.25, 0.1788], ["Si", 0.25, 0.0, 0.1788], ["Si", 0.0, 0.75, 0.1788], ["Si", 0.25, 0.5, 0.1788], ["Si", 0.5, 0.25, 0.1788], ["Si", 0.75, 0.0, 0.1788], ["Si", 0.5, 0.75, 0.1788], ["Si", 0.75, 0.5, 0.1788], ["Si", 0.125, 0.125, 0.1341], ["Si", 0.375, 0.375, 0.1341], ["Si", 0.125, 0.625, 0.1341], ["Si", 0.375, 0.875, 0.1341], ["Si", 0.625, 0.125, 0.1341], ["Si", 0.875, 0.375, 0.1341], ["Si", 0.625, 0.625, 0.1341], ["Si", 0.875, 0.875, 0.1341], ["Si", 0.005, 0.9927, 0.0887], ["Si", 0.2486, 0.2499, 0.0868], ["Si", 0.998, 0.501, 0.0859], ["Si", 0.2561, 0.7462, 0.0881], ["Si", 0.4979, 0.9998, 0.0899], ["Si", 0.7567, 0.2473, 0.0903], ["Si", 0.498, 0.5, 0.0899], ["Si", 0.7609, 0.7443, 0.0888], ["Si", 0.1133, 0.3655, 0.0404], ["Si", 0.3756, 0.1201, 0.042], ["Si", 0.1311, 0.8668, 0.0426], ["Si", 0.3781, 0.6195, 0.0411], ["Si", 0.6342, 0.3808, 0.0488], ["Si", 0.8799, 0.1191, 0.0453], ["Si", 0.6297, 0.8721, 0.05], ["Si", 0.8834, 0.6313, 0.0364], ["Si", 0.0018, 0.219, 0.9923], ["Si", 0.221, 0.0193, 0.9977], ["Si", 0.0475, 0.7278, 0.9886], ["Si", 0.2354, 0.4983, 0.9982], ["Si", 0.5381, 0.2276, 0.0077], ["Si", 0.7399, 0.0038, 0.0046], ["Si", 0.5295, 0.7399, 0.0026], ["Si", 0.7265, 0.5226, 0.9979], ["Lu", 0.9021, 0.5183, 0.6373], ["Lu", 0.1356, 0.9658, 0.6895], ["Ga", 0.1704, 0.5399, 0.9169], ["O", 0.2857, 0.062, 0.723], ["N", 0.0843, 0.5694, 0.6667], ["O", 0.5581, 0.3819, 0.542], ["O", 0.0919, 0.8535, 0.6328], ["O", 0.6714, 0.9716, 0.796], ["O", 0.3997, 0.5213, 0.5957], ["O", 0.4445, 0.0748, 0.7993], ["N", 0.1242, 0.1298, 0.9804], ["N", 0.7893, 0.2169, 0.5102], ["N", 0.8426, 0.5009, 0.8321], ["Ga", 0.6458, 0.8526, 0.5565], ["Ga", 0.6713, 0.2648, 0.552], ["Ga", 0.9548, 0.2074, 0.7636], ["Lu", 0.3185, 0.5992, 0.8225], ["O", 0.0049, 0.9616, 0.4968], ["O", 0.3222, 0.7116, 0.6671], ["O", 0.2832, 0.4326, 0.95], ["Lu", 0.6703, 0.3454, 0.7148], ["O", 0.4181, 0.4272, 0.8329], ["Lu", 0.1874, 0.4375, 0.6178], ["Lu", 0.4893, 0.8262, 0.6503], ["Lu", 0.4341, 0.368, 0.9045], ["O", 0.3608, 0.177, 0.8982], ["O", 0.0083, 0.3527, 0.623], ["O", 0.621, 0.6292, 0.4626], ["Lu", 0.0848, 0.8503, 0.7957], ["O", 0.5811, 0.6501, 0.6548], ["O", 0.629, 0.3042, 0.8752], ["O", 0.6855, 0.802, 0.8711], ["O", 0.7635, 0.4397, 0.9566], ["O", 0.4133, 0.8828, 0.8769], ["Ga", 0.778, 0.8415, 0.8194], ["Lu", 0.6454, 0.0778, 0.6356], ["Lu", 0.4312, 0.3685, 0.7658], ["O", 0.1367, 0.1237, 0.4566], ["O", 0.8346, 0.082, 0.6129], ["O", 0.4177, 0.5352, 0.4966], ["O", 0.6408, 0.0657, 0.895], ["Lu", 0.5135, 0.7096, 0.8992], ["N", 0.1355, 0.6023, 0.9743], ["O", 0.7896, 0.9405, 0.9598], ["O", 0.5542, 0.5075, 0.7327], ["O", 0.914, 0.8486, 0.5661], ["Lu", 0.3385, 0.1956, 0.6669], ["O", 0.4506, 0.8322, 0.5788], ["O", 0.2897, 0.3864, 0.678], ["O", 0.2887, 0.6505, 0.8916], ["O", 0.0205, 0.1672, 0.5581], ["Ga", 0.1686, 0.6996, 0.6365], ["Lu", 0.9419, 0.3533, 0.5464], ["O", 0.447, 0.9664, 0.4858], ["N", 0.9407, 0.567, 0.5661], ["O", 0.9444, 0.4247, 0.4818], ["O", 0.8151, 0.1926, 0.7238], ["O", 0.3242, 0.2482, 0.4888], ["O", 0.4904, 0.2291, 0.7149], ["N", 0.0412, 0.5596, 0.7734], ["O", 0.0366, 0.2848, 0.719], ["O", 0.2691, 0.9748, 0.9474], ["Lu", 0.9834, 0.6836, 0.7179], ["O", 0.9442, 0.9891, 0.6861], ["O", 0.6678, 0.8897, 0.6207], ["N", 0.4755, 0.8212, 0.7316], ["O", 0.2397, 0.0087, 0.5641], ["O", 0.6683, 0.99, 0.6989], ["Lu", 0.3644, 0.3715, 0.538], ["Lu", 0.4743, 0.8594, 0.8088], ["Lu", 0.8698, 0.8769, 0.6334], ["Lu", 0.4587, 0.0143, 0.9232], ["O", 0.9292, 0.2383, 0.9449], ["O", 0.2941, 0.2601, 0.5962], ["Lu", 0.6113, 0.5014, 0.5943], ["Lu", 0.4322, 0.0135, 0.5502], ["Lu", 0.374, 0.678, 0.547], ["O", 0.0657, 0.7378, 0.8515], ["O", 0.4513, 0.0299, 0.6529], ["N", 0.9115, 0.2225, 0.827], ["N", 0.1458, 0.0143, 0.8571], ["O", 0.619, 0.1186, 0.458], ["N", 0.0255, 0.0436, 0.7737], ["O", 0.6815, 0.6761, 0.5652], ["O", 0.5717, 0.1391, 0.5742], ["O", 0.0444, 0.8094, 0.9444], ["O", 0.5027, 0.6687, 0.8272], ["Lu", 0.8722, 0.046, 0.5414], ["N", 0.1072, 0.6151, 0.4739], ["O", 0.4946, 0.8228, 0.9592], ["Ga", 0.0089, 0.5871, 0.8353], ["Lu", 0.6254, 0.4759, 0.8388], ["N", 0.8619, 0.7913, 0.7684], ["Ga", 0.8764, 0.4956, 0.7707], ["Ga", 0.3197, 0.7391, 0.7336], ["O", 0.2613, 0.7875, 0.4989], ["Lu", 0.6793, 0.6616, 0.7139], ["N", 0.8137, 0.5003, 0.7148], ["Ga", 0.7534, 0.9374, 0.902], ["Lu", 0.1556, 0.4367, 0.7303], ["Lu", 0.189, 0.8342, 0.8975], ["Ga", 0.9452, 0.3682, 0.8558], ["O", 0.8416, 0.7083, 0.6678], ["O", 0.8188, 0.7544, 0.4885], ["O", 0.2834, 0.7926, 0.7987], ["O", 0.6426, 0.1189, 0.989], ["Lu", 0.6214, 0.1534, 0.8273], ["O", 0.316, 0.5629, 0.7495], ["O", 0.6267, 0.6334, 0.9841], ["Lu", 0.4934, 0.028, 0.7282], ["N", 0.1938, 0.6795, 0.5749], ["Lu", 0.7231, 0.2633, 0.9341], ["Lu", 0.1777, 0.1451, 0.911], ["Lu", 0.819, 0.9872, 0.7405], ["Ga", 0.8421, 0.69, 0.5436], ["Lu", 0.4369, 0.5242, 0.674], ["O", 0.1449, 0.7988, 0.7287], ["O", 0.1436, 0.1273, 0.6471], ["Lu", 0.9561, 0.1924, 0.6604], ["O", 0.2488, 0.3002, 0.7737], ["N", 0.0856, 0.4601, 0.872], ["Lu", 0.2469, 0.1156, 0.7894], ["O", 0.8711, 0.9504, 0.8574], ["O", 0.6192, 0.3181, 0.787], ["O", 0.7716, 0.3726, 0.5896], ["O", 0.5262, 0.2862, 0.9589], ["O", 0.5504, 0.5248, 0.9006], ["Ga", 0.1671, 0.1477, 0.5852], ["Lu", 0.119, 0.8606, 0.551], ["Ga", 0.9879, 0.0676, 0.8379], ["O", 0.1599, 0.4215, 0.5471], ["O", 0.58, 0.3923, 0.6526], ["Ga", 0.0949, 0.5795, 0.5364]]}, "structure_after_r2scan": {"lattice_angstrom": [[10.88, 0.0, 0.0], [0.0, 10.88, 0.0], [0.0, 0.0, 30.423]], "sites_fractional": [["Si", 0.0263, 0.0211, 0.4489], ["Si", 0.2481, 0.2164, 0.4485], ["Si", 0.0106, 0.5116, 0.4471], ["Si", 0.2026, 0.7308, 0.4545], ["Si", 0.5146, 0.0137, 0.4424], ["Si", 0.7257, 0.2213, 0.4559], ["Si", 0.4938, 0.5438, 0.4535], ["Si", 0.7302, 0.7184, 0.4472], ["Si", 0.136, 0.3733, 0.4054], ["Si", 0.3763, 0.1201, 0.3969], ["Si", 0.1171, 0.8718, 0.4029], ["Si", 0.3602, 0.6395, 0.4037], ["Si", 0.614, 0.378, 0.4121], ["Si", 0.8741, 0.1287, 0.4063], ["Si", 0.63, 0.8696, 0.4022], ["Si", 0.8705, 0.6164, 0.3999], ["Si", 0.002, 0.2524, 0.3605], ["Si", 0.2458, 0.9932, 0.3574], ["Si", 0.9945, 0.7476, 0.3579], ["Si", 0.2514, 0.5006, 0.359], ["Si", 0.5025, 0.2559, 0.3593], ["Si", 0.754, 0.0006, 0.3594], ["Si", 0.4971, 0.7515, 0.3585], ["Si", 0.7409, 0.4908, 0.3597], ["Si", 0.125, 0.125, 0.3129], ["Si", 0.375, 0.375, 0.3129], ["Si", 0.125, 0.625, 0.3129], ["Si", 0.375, 0.875, 0.3129], ["Si", 0.625, 0.125, 0.3129], ["Si", 0.875, 0.375, 0.3129], ["Si", 0.625, 0.625, 0.3129], ["Si", 0.875, 0.875, 0.3129], ["Si", 0.0, 0.0, 0.2682], ["Si", 0.25, 0.25, 0.2682], ["Si", 0.0, 0.5, 0.2682], ["Si", 0.25, 0.75, 0.2682], ["Si", 0.5, 0.0, 0.2682], ["Si", 0.75, 0.25, 0.2682], ["Si", 0.5, 0.5, 0.2682], ["Si", 0.75, 0.75, 0.2682], ["Si", 0.125, 0.375, 0.2235], ["Si", 0.375, 0.125, 0.2235], ["Si", 0.125, 0.875, 0.2235], ["Si", 0.375, 0.625, 0.2235], ["Si", 0.625, 0.375, 0.2235], ["Si", 0.875, 0.125, 0.2235], ["Si", 0.625, 0.875, 0.2235], ["Si", 0.875, 0.625, 0.2235], ["Si", 0.0, 0.25, 0.1788], ["Si", 0.25, 0.0, 0.1788], ["Si", 0.0, 0.75, 0.1788], ["Si", 0.25, 0.5, 0.1788], ["Si", 0.5, 0.25, 0.1788], ["Si", 0.75, 0.0, 0.1788], ["Si", 0.5, 0.75, 0.1788], ["Si", 0.75, 0.5, 0.1788], ["Si", 0.125, 0.125, 0.1341], ["Si", 0.375, 0.375, 0.1341], ["Si", 0.125, 0.625, 0.1341], ["Si", 0.375, 0.875, 0.1341], ["Si", 0.625, 0.125, 0.1341], ["Si", 0.875, 0.375, 0.1341], ["Si", 0.625, 0.625, 0.1341], ["Si", 0.875, 0.875, 0.1341], ["Si", 0.0033, 0.9951, 0.089], ["Si", 0.2461, 0.2514, 0.0872], ["Si", 0.9973, 0.5027, 0.0862], ["Si", 0.2544, 0.7487, 0.0881], ["Si", 0.4966, 0.0013, 0.0901], ["Si", 0.7556, 0.2485, 0.0907], ["Si", 0.497, 0.5017, 0.0901], ["Si", 0.7594, 0.7453, 0.0891], ["Si", 0.1117, 0.3676, 0.0406], ["Si", 0.3728, 0.1223, 0.0423], ["Si", 0.1298, 0.8727, 0.0426], ["Si", 0.3766, 0.622, 0.0412], ["Si", 0.6341, 0.3828, 0.0495], ["Si", 0.8785, 0.1215, 0.0453], ["Si", 0.6287, 0.8743, 0.0505], ["Si", 0.8819, 0.6336, 0.0367], ["Si", 0.9987, 0.2242, 0.9925], ["Si", 0.2166, 0.028, 0.9975], ["Si", 0.0431, 0.7341, 0.9908], ["Si", 0.2316, 0.5035, 0.9992], ["Si", 0.5347, 0.2316, 0.0092], ["Si", 0.7368, 0.0074, 0.0049], ["Si", 0.5276, 0.7429, 0.0035], ["Si", 0.7246, 0.5251, 0.9984], ["Lu", 0.8837, 0.537, 0.6393], ["Lu", 0.1028, 0.9893, 0.6942], ["Ga", 0.1634, 0.5576, 0.9185], ["O", 0.2585, 0.0848, 0.7225], ["N", 0.0621, 0.5874, 0.6679], ["O", 0.5463, 0.4049, 0.5381], ["O", 0.0708, 0.871, 0.6359], ["O", 0.6459, 0.9964, 0.7979], ["O", 0.3877, 0.5304, 0.5942], ["O", 0.4122, 0.0871, 0.7981], ["N", 0.1222, 0.1385, 0.9785], ["N", 0.7741, 0.2291, 0.5092], ["N", 0.8324, 0.5116, 0.8326], ["Ga", 0.6251, 0.8677, 0.5632], ["Ga", 0.652, 0.2809, 0.5489], ["Ga", 0.9595, 0.2277, 0.7639], ["Lu", 0.3056, 0.6101, 0.8249], ["O", 0.9917, 0.969, 0.4971], ["O", 0.3033, 0.7174, 0.6674], ["O", 0.2771, 0.4425, 0.9501], ["Lu", 0.65, 0.3461, 0.7165], ["O", 0.405, 0.4395, 0.8368], ["Lu", 0.1666, 0.4607, 0.6164], ["Lu", 0.4628, 0.8399, 0.6511], ["Lu", 0.4317, 0.3823, 0.907], ["O", 0.3708, 0.1837, 0.896], ["O", 0.989, 0.37, 0.6219], ["O", 0.6135, 0.6319, 0.4632], ["Lu", 0.0905, 0.871, 0.7975], ["O", 0.5595, 0.6639, 0.6546], ["O", 0.6214, 0.3173, 0.8768], ["O", 0.6791, 0.8155, 0.8709], ["O", 0.758, 0.4457, 0.956], ["O", 0.4134, 0.9006, 0.877], ["Ga", 0.7558, 0.8594, 0.8166], ["Lu", 0.6176, 0.1006, 0.6323], ["Lu", 0.4119, 0.3909, 0.7679], ["O", 0.134, 0.1228, 0.4567], ["O", 0.8107, 0.0986, 0.6109], ["O", 0.3994, 0.5461, 0.4958], ["O", 0.6367, 0.0784, 0.8969], ["Lu", 0.5086, 0.724, 0.8978], ["N", 0.1318, 0.609, 0.9771], ["O", 0.7848, 0.9485, 0.959], ["O", 0.5397, 0.5187, 0.7334], ["O", 0.8991, 0.8623, 0.5669], ["Lu", 0.3056, 0.2148, 0.6673], ["O", 0.4381, 0.8498, 0.5773], ["O", 0.2653, 0.409, 0.6752], ["O", 0.2817, 0.6704, 0.8935], ["O", 0.0023, 0.1805, 0.5567], ["Ga", 0.1469, 0.7177, 0.6387], ["Lu", 0.9226, 0.3666, 0.547], ["O", 0.442, 0.9631, 0.4839], ["N", 0.9253, 0.5797, 0.5659], ["O", 0.9344, 0.4323, 0.4814], ["O", 0.8164, 0.2256, 0.7299], ["O", 0.3215, 0.2344, 0.4943], ["O", 0.4486, 0.2594, 0.7165], ["N", 0.0202, 0.583, 0.7724], ["O", 0.0398, 0.2933, 0.7158], ["O", 0.2666, 0.9842, 0.947], ["Lu", 0.9612, 0.7083, 0.7189], ["O", 0.9101, 0.0095, 0.6865], ["O", 0.6455, 0.9066, 0.6301], ["N", 0.457, 0.8454, 0.7298], ["O", 0.2207, 0.0212, 0.5639], ["O", 0.6443, 0.0926, 0.7016], ["Lu", 0.3515, 0.3808, 0.5398], ["Lu", 0.4605, 0.8737, 0.8073], ["Lu", 0.8492, 0.8941, 0.6338], ["Lu", 0.4604, 0.0201, 0.927], ["O", 0.9203, 0.2463, 0.9469], ["O", 0.2712, 0.2742, 0.5964], ["Lu", 0.5971, 0.5145, 0.5944], ["Lu", 0.4087, 0.034, 0.5453], ["Lu", 0.3586, 0.6898, 0.5481], ["O", 0.0504, 0.7602, 0.8512], ["O", 0.4278, 0.0493, 0.6533], ["N", 0.9405, 0.2434, 0.8273], ["N", 0.1398, 0.0233, 0.856], ["O", 0.6147, 0.1182, 0.4565], ["N", 0.0131, 0.0542, 0.7717], ["O", 0.667, 0.6936, 0.5676], ["O", 0.5396, 0.165, 0.5706], ["O", 0.04, 0.8123, 0.9454], ["O", 0.4912, 0.6823, 0.8265], ["Lu", 0.8543, 0.0585, 0.541], ["N", 0.0988, 0.6226, 0.4726], ["O", 0.4923, 0.8272, 0.9602], ["Ga", 0.9936, 0.6095, 0.8347], ["Lu", 0.6198, 0.4847, 0.8392], ["N", 0.8072, 0.8049, 0.7614], ["Ga", 0.8601, 0.5079, 0.77], ["Ga", 0.3051, 0.7524, 0.7326], ["O", 0.2453, 0.7983, 0.5], ["Lu", 0.6644, 0.674, 0.7142], ["N", 0.7959, 0.5098, 0.7142], ["Ga", 0.7496, 0.9497, 0.9009], ["Lu", 0.1372, 0.4604, 0.729], ["Lu", 0.18, 0.8469, 0.8985], ["Ga", 0.9473, 0.3889, 0.8565], ["O", 0.8232, 0.7222, 0.6663], ["O", 0.8081, 0.7627, 0.4886], ["O", 0.2746, 0.802, 0.7993], ["O", 0.636, 0.1207, 0.9903], ["Lu", 0.5732, 0.1648, 0.8323], ["O", 0.3007, 0.5783, 0.7505], ["O", 0.6251, 0.6367, 0.9861], ["Lu", 0.466, 0.0561, 0.7271], ["N", 0.177, 0.6905, 0.5771], ["Lu", 0.718, 0.2674, 0.9345], ["Lu", 0.1857, 0.151, 0.9092], ["Lu", 0.7891, 0.024, 0.7413], ["Ga", 0.827, 0.7061, 0.5452], ["Lu", 0.4245, 0.5304, 0.674], ["O", 0.1309, 0.816, 0.7289], ["O", 0.1153, 0.1383, 0.6457], ["Lu", 0.9331, 0.2128, 0.6594], ["O", 0.2274, 0.3285, 0.7763], ["N", 0.0813, 0.4905, 0.8711], ["Lu", 0.2235, 0.1425, 0.7882], ["O", 0.8577, 0.9671, 0.8535], ["O", 0.5963, 0.3225, 0.7888], ["O", 0.7522, 0.3821, 0.5874], ["O", 0.5221, 0.2929, 0.9607], ["O", 0.5455, 0.5394, 0.901], ["Ga", 0.1469, 0.1608, 0.5849], ["Lu", 0.1017, 0.8721, 0.5529], ["Ga", 0.9808, 0.0788, 0.8371], ["O", 0.1495, 0.437, 0.545], ["O", 0.5692, 0.4003, 0.6525], ["Ga", 0.0795, 0.5928, 0.5361]]}, "definitions": "The barrier for holes is the channel's valence edge less the insulator's, and that for electrons is the insulator's conduction edge less the channel's. By our own rule, the glass's valence edge passes over one filled level for every 20 anions, which in oxides usually puts it 0.2 to 0.7 eV under the highest, and with nitrogen can put it further. Its conduction edge passes over up to as many empty levels that are spread over fewer than ten atoms.", "run_times": ["r²SCAN and HSE06 on the channel's crystal in our DFT code (8 atoms): 26 s on 16 vCPUs (Intel Xeon).", "melt, quench and vibrations of the glass with PET-MAD, 6 runs (111 atoms): 1,173 to 3,582 s each on 4 vCPUs (AMD EPYC, Intel Xeon).", "r²SCAN relaxation of the glass in our DFT code, 6 runs (111 atoms): 244 to 624 s each on 16 vCPUs (AMD EPYC, Intel Xeon).", "levels of the glass in our DFT code, once with HSE06 and twice with dielectric-dependent PBE0, 6 runs (111 atoms): 825 to 2,469 s each on 16 vCPUs (Intel Xeon).", "melt and quench of the insulator on the channel with PET-MAD, 10 runs (221 atoms): 645 to 1,424 s each on 16 vCPUs (AMD EPYC, Intel Xeon).", "r²SCAN relaxation of the stack in our DFT code, 10 runs (221 atoms): 198 to 545 s each on 16 vCPUs (AMD EPYC, Intel Xeon)."]}